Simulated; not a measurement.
{"formula": "Li7Ni5O12", "space_group": "C2", "property": "altermagnetism and spin splitting", "method": {"name": "r²SCAN+U (U = 2.4 eV on Ni)", "program": "dft", "known_error": "Its classing of a given order agreed with a second analysis for all 137 antiferromagnets in our tests, so it is as sure as the calculated order and structure."}, "notes": ["The remaining notes are on the crystal's structure and ground state.", "In our tests on oxides of divalent Mn or Ni, the gap in r²SCAN with a U was mostly too narrow, by up to 1.8 eV.", "r²SCAN+U can choose the wrong magnetic order, or give one to a crystal that really has none."], "values": {"is_altermagnet": false, "largest_spin_moment_within_a_sphere_μB": 1.66}, "structure": {"cell": {"a": 4.886, "b": 8.528, "c": 9.516, "beta": 100}, "sites": [["Li", "2a", 0, 0, 0], ["Li", "4c", 0.2439, 0.0046, 0.7534], ["Li", "4c", 0.244, 0.8334, 0.2464], ["Li", "4c", 0.2451, 0.1633, 0.247], ["Ni", "2a", 0, 0.3335, 0], ["Ni", "2a", 0, 0.6667, 0], ["Ni", "2b", 0, 0.1636, 0.5], ["Ni", "2b", 0, 0.4995, 0.5], ["Ni", "2b", 0, 0.829, 0.5], ["O", "4c", 0.1034, 0.4998, 0.8892], ["O", "4c", 0.1128, 0.0068, 0.3841], ["O", "4c", 0.142, 0.3196, 0.3912], ["O", "4c", 0.1415, 0.1802, 0.8907], ["O", "4c", 0.1416, 0.8202, 0.8897], ["O", "4c", 0.1497, 0.6686, 0.3837]], "relaxed_in": "r²SCAN+U (U = 2.4 eV on Ni)", "starting_structure": "a calculated one from the Alexandria database"}, "ground_state": {"method": "r²SCAN+U", "program": "dft", "energy_above_hull_meV_per_atom": 7, "magnetic_order": "antiferromagnetic"}, "notes_on_the_results": {"notes": ["In the calculated order, spins are opposed in all of the Ni4–Ni5 pairs at 2.81 Å and in half at 2.84 Å. An element's sites are numbered as they come in the structure. The real crystal's pattern can be another.", "It isn't an altermagnet, since a translation takes one spin's atoms to the other's, which makes the two spins' bands the same at every k-point. None of the orders that were searched is one."]}}